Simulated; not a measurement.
{"formula": "Mg8RhCu2", "space_group": "C2/m", "property": "electric field gradients and quadrupole couplings", "method": {"name": "r²SCAN", "program": "dft", "known_error": "In our tests on 74 crystals, 83 quadrupole couplings of various elements lay typically 10% from the measured ones, and within 25% four times in five, though small ones can be far off."}, "notes": ["The gradients are for atoms at rest. Vzz is the tensor's principal value of largest size. A coupling is the size of eQVzz/h, for the isotope's tabulated quadrupole moment Q (Stone, IAEA, INDC(NDS)-0833, 2021). A site's number counts its element's sites in the structure's order."], "caution": "Some of these results are doubtful; see the notes after them.", "values": {"sites": {"Mg1": {"Vzz_1e21_V_per_m2": 1.88, "asymmetry": 0.54, "isotope": "25Mg", "quadrupole_coupling_size_MHz": 9.03, "highest_NQR_line_MHz": 2.58}, "Mg2": {"Vzz_1e21_V_per_m2": -0.87, "asymmetry": 0.12, "isotope": "25Mg", "quadrupole_coupling_size_MHz": 4.17, "highest_NQR_line_MHz": 1.25}, "Mg3": {"Vzz_1e21_V_per_m2": -0.32, "asymmetry": 0.59, "isotope": "25Mg", "quadrupole_coupling_size_MHz": 1.52, "highest_NQR_line_MHz": 0.43}, "Mg4": {"Vzz_1e21_V_per_m2": 1.02, "asymmetry": 0.97, "isotope": "25Mg", "quadrupole_coupling_size_MHz": 4.92, "highest_NQR_line_MHz": 1.31}, "Rh": {"Vzz_1e21_V_per_m2": -1.45, "asymmetry": 0.34}, "Cu": {"Vzz_1e21_V_per_m2": 1.73, "asymmetry": 0.74, "Vzz_axis": "towards a neighbouring Mg", "isotope": "63Cu", "quadrupole_coupling_size_MHz": 9.2, "highest_NQR_line_MHz": 5.01}}}, "structure": {"cell": {"a": 14.793, "b": 4.492, "c": 6.486, "beta": 111.63}, "sites": [["Mg", "4i", 0.1044, 0, 0.4417], ["Mg", "4i", 0.1669, 0, 0.9336], ["Mg", "4i", 0.3204, 0, 0.7466], ["Mg", "4i", 0.4736, 0, 0.2205], ["Rh", "2a", 0, 0, 0], ["Cu", "4i", 0.3119, 0, 0.3243]], "relaxed_in": "r²SCAN", "starting_structure": "a calculated one from the Alexandria database"}, "ground_state": {"method": "r²SCAN", "program": "dft", "energy_above_hull_meV_per_atom": 67, "magnetic_order": "none"}, "notes_on_the_results": {"notes": ["At Cu, a coarser mesh of k-points changes the gradient by 8%.", "By Löwdin's projections, Cu's d orbitals hold 9.87 electrons, and dxy + dx²−y² − (dxz + dyz)/2 − dz² is −0.01, with z along the axis of Vzz. These counts move charge from anions to cations, so they compare only between sites with like neighbours, and to about 0.03 electron. A positive imbalance makes Vzz more positive, but uneven p orbitals, which aren't counted, often outweigh it.", "At Mg1, Mg2, Mg3, Mg4 and Rh, a coarser mesh of k-points may change the gradient by up to a quarter, or by 0.04 × 10²¹ V/m² where it is small.", "Where the asymmetry is near 1, Vzz's sign and axis say little."]}, "run_times": {"this_property": ["r²SCAN single point with electric field gradients, 2 runs (11 atoms): 13 s (480 k-points) and 16 s (960 k-points) on 16 vCPUs (AMD EPYC).", "r²SCAN single point (11 atoms, 480 k-points): 17 s on 16 vCPUs (AMD EPYC).", "Together these used 12 vCPU-minutes."]}}